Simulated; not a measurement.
{"formula": "La6Ag2Al", "space_group": "Immm", "property": "magnetic ground state among collinear orders", "method": {"name": "r²SCAN", "program": "dft", "known_error": "On metals with no moment on V to Ni or in an f shell in our tests, it told rightly whether a magnet has a net moment or is an antiferromagnet in 4 of 7, gave moments to 7 of 18 that have no magnetic order, and made weak magnets' moments several times too large. Its competing phases and elements may have used any of our builds. Put on one zero, their energies agreed within 0.13 meV per atom in nine of ten, but about one magnetic run in fifty ended in another state."}, "notes": ["The moments are spins alone, and a site's is that within a sphere whose radius is about 0.4 of its atom's shortest bond.", "A label such as La3 counts that element's sites, in the structure's order.", "The polarisation is averaged over about 0.1 eV."], "caution": "Some of these results are doubtful; see the notes after them.", "structure": {"cell": {"a": 10.293, "b": 10.576, "c": 10.444}, "sites": [["La", "8l", 0, 0.3041, 0.2475], ["La", "8m", 0.2287, 0, 0.1728], ["La", "8n", 0.2678, 0.3227, 0], ["Ag", "4g", 0, 0.1374, 0], ["Ag", "4i", 0, 0, 0.3673], ["Al", "2b", 0, 0.5, 0.5], ["Al", "2d", 0.5, 0, 0.5]], "relaxed_in": "r²SCAN", "starting_structure": "a calculated one from the Alexandria database"}, "values": {"magnetic_order": "ferromagnetic", "kind_of_order_is_decided_in_this_method": false, "net_moment_μB_per_formula_unit": 0.32, "magnetisation_T": 0.013, "site_moments_μB": {"La3": 0.04}, "spin_polarisation_at_fermi_level_percent": 2, "list_of_orders": [{"order": "parallel spins", "energy_meV_per_magnetic_atom": -1.4}, {"order": "no moments", "energy_meV_per_magnetic_atom": 0}]}, "ground_state": {"method": "r²SCAN", "program": "dft", "energy_above_hull_meV_per_atom": 54}, "notes_on_the_results": {"notes": ["By their coarse meshes of k-points, the list's energies can be several meV off.", "The magnetic order is undecided, since the lowest states are too close to rank with confidence. One of them has no moments, and the values are for another. DFT often gives a metal weak moments that the real one lacks, so this one's may not be real.", "This is the lowest state found from eight collinear starts. The list's distances and energies, per magnetic atom, are from rougher runs with fewer k-points, on the structure relaxed from parallel spins. With the full k-points, and relaxed only where that promised a gain, the best other state lies 0.2 meV per magnetic atom higher. Most of the moment lies outside the spheres of the atoms that count as magnetic, so these energies aren't couplings between those atoms' spins. The atoms that count as magnetic here are 1/3 of the La."]}}